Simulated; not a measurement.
{"formula": "Pd5Ge", "space_group": "Cmmm", "property": "electric field gradients and quadrupole couplings", "method": {"name": "r²SCAN", "program": "our DFT code", "known_error": "In our tests on 74 crystals, 83 quadrupole couplings of various elements lay typically 10% from the measured ones, and within 25% four times in five, though small ones can be far off."}, "notes": ["The gradients are for atoms at rest. Vzz is the tensor's principal value of largest size. A coupling is the size of eQVzz/h, for the isotope's tabulated quadrupole moment Q (Stone, IAEA, INDC(NDS)-0833, 2021). A site's number counts its element's sites in the structure's order."], "caution": "Some of these results are doubtful; see the notes after them.", "structure": {"cell": {"a": 4.055, "b": 10.764, "c": 4.074}, "sites": [["Pd", "2a", 0, 0, 0], ["Pd", "4i", 0, 0.3387, 0], ["Pd", "4j", 0, 0.1605, 0.5], ["Ge", "2c", 0.5, 0, 0.5]], "relaxed_in": "r²SCAN", "starting_structure": "a calculated one from the Alexandria database"}, "values": {"sites": {"Pd1": {"Vzz_1e21_V_per_m2": -5.07, "asymmetry": 0.44, "isotope": "105Pd", "quadrupole_coupling_size_MHz": 80.9, "highest_NQR_line_MHz": 23.4}, "Pd2": {"Vzz_1e21_V_per_m2": -4.03, "asymmetry": 0.5, "isotope": "105Pd", "quadrupole_coupling_size_MHz": 64.3, "highest_NQR_line_MHz": 18.5}, "Pd3": {"Vzz_1e21_V_per_m2": -4.85, "asymmetry": 0.06, "isotope": "105Pd", "quadrupole_coupling_size_MHz": 77.4, "highest_NQR_line_MHz": 23.2}, "Ge": {"Vzz_1e21_V_per_m2": -2.11, "asymmetry": 0.32, "Vzz_axis": "along b", "isotope": "73Ge", "quadrupole_coupling_size_MHz": 10.0, "highest_NQR_line_MHz": 1.65}}}, "ground_state": {"method": "r²SCAN", "program": "our DFT code", "energy_above_hull_meV_per_atom": 66, "magnetic_order": "none"}, "notes_on_the_results": {"notes": ["By Löwdin's projections, Ge's p orbital along the axis of Vzz holds 0.90 electrons, and the two across it 0.86 each on average. These counts move charge from anions to cations, so they compare only between sites with like neighbours, and to about 0.03 electron. In our tests an imbalance of under 0.2 electron followed the gradient poorly.", "The gradient at Pd1, Pd2 and Pd3 is what is left of large parts that cancel. In our repeats of gradients over 0.3 × 10²¹ V/m² that passed our other checks, our DFT code's and VASP's sizes differed by over a quarter at 3 of 36 sites of Pd and 12 of 55 of Pt.", "At Pd1, Pd2 and Pd3, a coarser mesh of k-points may change the gradient by up to a quarter, or by 0.04 × 10²¹ V/m² where it is small.", "The remaining notes are on the crystal's structure and ground state.", "The crystal lies 66 meV per atom above another structure of this formula, one from the Materials Project in space group C2/m."]}, "run_times": {"this_property": ["Our DFT code, r²SCAN single point with electric field gradients (6 atoms, 4,500 k-points): 18 s on 16 vCPUs (AMD EPYC).", "Our DFT code, r²SCAN single point with electric field gradients (6 atoms, 2,112 k-points): 32 s on 4 vCPUs (AMD EPYC).", "Our DFT code, r²SCAN single point (6 atoms, 972 k-points): 27 s on 4 vCPUs (AMD EPYC).", "Together these used 8.7 vCPU-minutes."]}}